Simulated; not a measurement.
{"formula": "Al2TeO6", "space_group": "Pnnm", "property": "spin–orbit splittings at the band edges", "method": {"name": "r²SCAN with spin–orbit coupling", "program": "dft", "known_error": "In our tests on 11 semiconductors with no atom heavier than tellurium, r²SCAN's split-off energies were typically 5% under the measured ones (in Carrier and Wei, arXiv:cond-mat/0403409), while its gaps are usually too narrow, and its spin splittings have had only one test against measurement (Sakano et al., arXiv:1205.3005)."}, "notes": ["The bands, and so the gap, were made self-consistent with spin–orbit coupling, with no atom moved.", "The crystal has an inversion, which with time reversal keeps every level twofold, so no band's spins are split.", "The remaining notes are on the crystal's structure and ground state.", "The gap in r²SCAN is typically 20 to 30% too narrow, by our tests."], "values": {"r²SCAN_gap_without_the_coupling_eV": 3.84, "r²SCAN_gap_with_the_coupling_eV": 3.85, "valence_top_at": "Γ", "conduction_bottom_at": "Γ", "valence_spin_splitting_meV": 0, "valence_spin_splitting_coefficient_α_eV_Å": 0, "conduction_spin_splitting_meV": 0, "conduction_spin_splitting_coefficient_α_eV_Å": 0}, "structure": {"cell": {"a": 4.475, "b": 4.982, "c": 8.182}, "sites": [["Al", "4e", 0, 0, 0.1874], ["Te", "2c", 0, 0.5, 0], ["O", "4g", 0.2008, 0.1674, 0], ["O", "8h", 0.2364, 0.6683, 0.1693]], "relaxed_in": "r²SCAN", "starting_structure": "a calculated one from the Alexandria database"}, "ground_state": {"method": "r²SCAN", "program": "dft", "energy_above_hull_meV_per_atom": 88, "magnetic_order": "none"}, "notes_on_the_results": {"notes": ["Without the coupling, neither edge is a threefold level that lies clear of the other bands, so no split-off energy is given.", "The remaining notes are on the crystal's structure and ground state.", "The crystal lies 88 meV per atom above another structure of this formula, one built by analogy with a form of Ga₂TeO₆, in space group P4_2/mnm."]}, "run_times": {"this_property": ["r²SCAN+SOC single point with band energies (18 atoms, 48 k-points, with a search for the band edges over many further k-points): 11 s on 16 vCPUs (AMD EPYC)."]}}